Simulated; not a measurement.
{"formula": "BiCu3O2(SeO3)2Cl", "space_group": "Pmn2_1", "property": "the electronic and static permittivities, Born charges and optical vibrations at Γ", "method": {"name": "the dielectric response, starting from the crystal as relaxed in PBE", "program": "our DFT code", "run_in": "PBE", "as_run": ["Our DFT code calculated the response to a field and the vibrations at Γ by perturbation theory in PBE, for the relaxed crystal, in its magnetic order."], "by_quantity": ["birefringence: PBE, of the electrons alone, at long wavelengths; in size", "refractive index: PBE, of the electrons alone, at long wavelengths"], "in_general": "Perturbation theory gives the electronic permittivity and, except in most magnets, the Born charges. Where it can't take the ground state's functional, another stands in. Harmonic vibrations give the ions' part. Against measurements, r²SCAN's electronic permittivity was typically 5% off (HSE06's 2%), at worst 31% high or 66% low, and the top frequency 3%. Across 120 crystals, r²SCAN's static permittivity was typically 4% off below 20, and 21% above. Our DFT code gives the electrons' response and force constants. A repeat uses VASP. Our own scripts take slopes where runs give only forces or Berry phases, impose symmetry and sum rules, find the modes, and apply Gonze and Lee's formulas."}, "notes": ["Our DFT code calculated the response to a field and the vibrations at Γ by perturbation theory in PBE, for the relaxed crystal, in its magnetic order."], "caution": "Some of these results are doubtful; see the notes after them.", "structure": {"cell": {"a": 6.424, "b": 7.414, "c": 9.818}, "sites": [["Bi", "2a", 0, 0.2413, 0], ["Cu", "2a", 0, 0.7952, 0.0017], ["Cu", "4b", 0.2407, 0.0103, 0.2601], ["Se", "2a", 0, 0.6139, 0.6947], ["Se", "2a", 0, 0.6168, 0.3059], ["Cl", "2a", 0, 0.1541, 0.462], ["O", "2a", 0, 0.5933, 0.1327], ["O", "2a", 0, 0.5928, 0.8676], ["O", "2a", 0, 0.9884, 0.8673], ["O", "2a", 0, 0.991, 0.1371], ["O", "4b", 0.2097, 0.7574, 0.6651], ["O", "4b", 0.2123, 0.7594, 0.3323]], "relaxed_in": "PBE", "starting_structure": "a measured one from the Crystallography Open Database"}, "values": {"electronic_permittivity": 6.54, "static_permittivity": null, "refractive_index": 2.557, "birefringence": 0.56, "lowest_optical_vibration_at_Γ_in_cm⁻¹": 26, "highest_vibration_at_Γ_without_the_longitudinal_shift_in_cm⁻¹": 777, "highest_vibration_at_Γ_with_the_longitudinal_shift_in_cm⁻¹": 777}, "notes_on_the_results": {"notes": ["Electronic permittivity ε∞, with the ions held: 6.92 along a, 4.94 along b and 7.74 along c, with a mean of 6.54. Well below the gap and above the vibrations, the mean gives a refractive index of 2.557, and the birefringence is 0.560. Light that passes straight through the layers has indices of 2.631 and 2.783, which differ by 0.152. In PBE, whose gaps are usually too narrow, the least direct gap is only 0.62 eV, and spin–orbit coupling is left out, so the index and the figures that follow from it may be far off.", "Born charges in e, as means over directions, with their range over an element's sites: Bi +4.79, Cu +1.62 to +1.64, Se +2.69 to +2.75, Cl −1.50, O −1.82 to −1.50.", "The static permittivity is too unsure to count as a result. It rests on a polar vibration so soft, at 26 cm⁻¹, that a small error in the forces would change it by more than a fifth. As calculated, the static permittivity would be 55.6 along a, 9.93 along b and 18.5 along c, with a mean of 28.0. The polar vibrations' mean frequency, weighted by what each adds and taken over inverse squares, is only roughly 33 cm⁻¹.", "Optical vibrations at Γ, without the longitudinal shift, run from 26 to 777 cm⁻¹, and number 87. The lowest one's kinetic energy is 70% Cl and 27% Cu, and the highest one's 89% O and 11% Se. With the field that a long polar wave brings, the highest frequency in any direction is 777 cm⁻¹."], "on_the_method": {"caveats": ["In PBE, whose gaps are usually too narrow, the least direct gap is only 0.62 eV, and spin–orbit coupling is left out, so the index and the figures that follow from it may be far off.", "The static permittivity is too unsure to count as a result. It rests on a polar vibration so soft, at 26 cm⁻¹, that a small error in the forces would change it by more than a fifth."]}}, "run_times": {"this_calculation": ["Our DFT code, PBE DFPT Γ-point phonons, permittivity and Born charges with their ground state (30 atoms, 90 k-points, 360-point k-mesh for the field's response in a reduced basis, spin-polarised): 3.2 h on 32 vCPUs (AMD EPYC)."]}}